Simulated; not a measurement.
{"formula": "Rb2LiU2S6", "space_group": "C2/m", "property": "relaxed structure and formation energy", "method": {"name": "r²SCAN+rVV10", "program": "dft", "known_error": "On compounds of Pa to Cm in our tests, with or without rVV10, it missed over 50 measured formation enthalpies by 0.07 to 0.08 eV per atom and 147 volumes by 2.2% on average. Its competing phases and elements may have used any of our builds. Put on one zero, their energies agreed within 0.13 meV per atom in nine of ten, but about one magnetic run in fifty ended in another state."}, "notes": ["A learned potential took the relaxation's first steps, and DFT finished it. No distortion of lower symmetry was looked for, except any that an order of spins or orbitals brings, so the crystal may be unstable against one.", "The values with spin–orbit coupling rest on a further run, with no atom moved and the spins started along c. All the others leave it out. With Pa to Cm we haven't tested the coupling's effect on the formation energy against measurement, and it can differ much between functionals and between programs.", "The hull is built from a list of measured and predicted phases of these elements, in the same method. Most of those were relaxed by a learned potential and then loosely by DFT, which in a few left the potential's cell as it was.", "In our tests the cohesive energies of Th to Cm missed by up to 1 eV per atom.", "A label such as S1 counts that element's sites, in the structure's order.", "The formation energy is relative to bcc Rb, bcc Li, α-U and orthorhombic S₈.", "Our list of phases has no other structure of this formula, so none was compared.", "A partly filled 5f shell has several states in r²SCAN, and a calculation can end in one that is up to 0.1 eV per atom above the lowest, with another gap and another ranking of the magnetic orders.", "The moments on uranium are the spins alone, without the orbital moment, which opposes the spin and is usually as large or larger. The real moments on uranium, and their order, may be quite different, or they may vanish.", "Uranium has no stable isotope, so this crystal is radioactive.", "Its two gaps alone don't show whether spin–orbit coupling has inverted the bands.", "r²SCAN+rVV10 can choose the wrong magnetic order, or give one to a crystal that really has none."], "caution": "Some of these results are doubtful; see the notes after them.", "structure": {"cell": {"a": 6.862, "b": 12.01, "c": 7.966, "beta": 105.42}, "sites": [["Rb", "4g", 0, 0.1571, 0], ["Li", "2c", 0, 0, 0.5], ["U", "4h", 0, 0.3338, 0.5], ["S", "4i", 0.2861, 0, 0.317], ["S", "8j", 0.2319, 0.1774, 0.6871]], "relaxed_in": "r²SCAN+rVV10", "before_relaxation": {"source": "a calculated one from the Alexandria database", "space_group": "C2/m", "cell": {"a": 6.887, "b": 12.112, "c": 8.071, "beta": 105.22}, "sites": [["Rb", "4g", 0, 0.1581, 0], ["Li", "2c", 0, 0, 0.5], ["U", "4h", 0, 0.3348, 0.5], ["S", "4i", 0.2896, 0, 0.3195], ["S", "8j", 0.232, 0.1785, 0.6841]]}}, "values": {"formation_energy_eV_per_atom": -1.666, "energy_above_hull_meV_per_atom": 17, "cohesive_energy_eV_per_atom": 4.74, "band_gap_eV": 0.09, "gap_is_direct": false, "least_direct_gap_eV": 0.18, "density_g_per_cm3": 4.44, "volume_Å3_per_atom": 28.77, "magnetic_order": "ferromagnetic", "kind_of_order_is_decided_in_this_method": false, "net_moment_μB_per_formula_unit": 3.0, "formation_energy_with_spin_orbit_eV_per_atom": -1.683, "band_gap_with_spin_orbit_eV": 0.1, "dimensions_of_bonding": 3, "is_polar": false, "nearest_neighbours_Å": {"U–S": 2.65, "Li–S": 2.74, "Rb–S": 3.3}, "neighbours": {"Rb": "6 S (2 at 3.30, 2 at 3.33 and 2 at 3.34 Å)", "Li": "6 S (2 at 2.74 and 4 at 2.83 Å) [LiS₆ octahedron, angles 83 to 97°]", "U": "6 S (2 at 2.65, 2 at 2.66 and 2 at 2.67 Å) [US₆ octahedron, angles 83 to 95°]", "S1": "2 U at 2.67 Å, 1 Li at 2.74 Å and 2 Rb at 3.34 Å", "S2": "2 U at 2.65 and 2.66 Å, 1 Li at 2.83 Å and 2 Rb at 3.30 and 3.33 Å"}, "shortest_distances_of_other_pairs_Å": {"Rb–Rb": 3.77, "Li–U": 3.97, "U–U": 3.98}, "lowest_mixture_of_other_formulas": [{"formula": "RbLiUS3", "space_group": "Cmcm", "share_of_atoms": 0.545, "formation_energy_eV_per_atom": -1.723, "structure_is_from": "OQMD"}, {"formula": "RbUS3", "space_group": "Pm-3m", "share_of_atoms": 0.455, "formation_energy_eV_per_atom": -1.635, "structure_is_from": "Alexandria"}], "energy_above_that_mixture_meV_per_atom": 17}, "notes_on_the_results": {"notes": ["Through its 6 S, Li shares edges with 6 U. Through its 6 S, U shares edges with 3 Li and 3 U. That count leaves out Rb.", "The relaxed crystal is itself among the listed phases, one from Alexandria.", "The magnetic order is undecided, since the lowest states are too close to rank with confidence.", "The band gap is indirect, from the zone-boundary point k = (0, 1, 0.5) to the zone-boundary point k = (0, 0, 0.5). Both edges of the gap belong to the majority spin. The least direct gap within one spin lies at the zone-boundary point k = (0, 1, 0). r²SCAN puts the filled 5f levels of uranium too high and the empty ones too low, so the real gap may be much wider than r²SCAN's. Here k is in the reciprocal axes of the conventional cell."]}, "run_times": {"relaxation_and_ground_state": ["The learned potential PET-OMat, first guess at the structure, which DFT may not use (11 atoms): 6 s on 4 vCPUs (Intel Xeon).", "r²SCAN+rVV10 single point (11 atoms, 30 k-points, spin-polarised): 26 s on 4 vCPUs (Intel Xeon).", "r²SCAN+rVV10 single point, 20 runs: from 9 s (11 atoms, 180 k-points, light settings) to 72 s (44 atoms, 48 k-points, spin-polarised, light settings) on 16 vCPUs, summing to 11 min.", "r²SCAN+rVV10 relaxation, 6 runs (spin-polarised): from 76 s (11 atoms, 120 k-points, 2 steps) to 5.3 min (22 atoms, 64 k-points, 4 steps) on 16 vCPUs (Intel Xeon), summing to 20 min.", "r²SCAN+rVV10 single point with band energies, 3 runs (11 atoms, spin-polarised): from 23 s (45 k-points, bands at 13 k-points) to 43 s (294 k-points, bands at 24 k-points) on 16 vCPUs (Intel Xeon), summing to 1.8 min.", "r²SCAN+rVV10+SOC single point with band energies, 2 runs (11 atoms, 45 k-points): 40 s (bands at 13 k-points) and 46 s (with a search for the band edges over many further k-points) on 16 vCPUs (Intel Xeon).", "Together these used 9.2 vCPU-hours."]}}